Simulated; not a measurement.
{"formula": "Mg8PdAu2", "space_group": "C2/m", "property": "orbital make-up of the electronic states", "method": {"name": "r²SCAN, with Löwdin's projections of the states", "program": "our DFT code", "known_error": "In our tests on 61 crystals, our DFT code and VASP agreed within 0.05 eV on a centre and 1 point on a share nine times in ten, but another choice of orbitals often changes a share by 10 to 60% of itself, and typically moves a centre by 0.1 eV, or by 0.3 for an early metal's d and 0.7 for a metal's p."}, "notes": ["Our DFT code projects the states on free atoms' orbitals, made orthogonal by Löwdin's method, and our own script averages over energy, so counts and shares are approximate.", "A shell's centre is the mean energy of the middle 80% of its filled states, over all its element's atoms, and its marks are the means around their 10% and 90% points. Its count includes its share of the bonds, so a formally empty shell has one too.", "Energies are from the Fermi level, and states are counted down to −12 eV. A shell may have gaps between its marks, so its centre is a mean and needn't be a level. Weight in a distant band can pull a mark far out, and the centre too.", "Densities of states are of both spins, and are converged to about 5%, except beside narrow peaks and in dips. Those at the Fermi level are averaged over about 0.1 eV, so beside a steep edge they take in its tail.", "These states are calculated without spin–orbit coupling, which would split Au 5d."], "caution": "Some of these results are doubtful; see the notes after them.", "structure": {"cell": {"a": 15.324, "b": 4.591, "c": 6.513, "beta": 112.14}, "sites": [["Mg", "4i", 0.1026, 0, 0.4387], ["Mg", "4i", 0.164, 0, 0.9358], ["Mg", "4i", 0.3109, 0, 0.7325], ["Mg", "4i", 0.4782, 0, 0.2205], ["Pd", "2a", 0, 0, 0], ["Au", "4i", 0.3193, 0, 0.3197]], "relaxed_in": "r²SCAN", "starting_structure": "a calculated one from the Alexandria database"}, "values": {"filled_shells": {"Pd 4d": {"electrons_per_atom": 9.7, "centre_eV": -3.29, "lower_mark_eV": -3.8, "upper_mark_eV": -2.5}, "Au 5d": {"electrons_per_atom": 9.8, "centre_eV": -5.26, "lower_mark_eV": -5.6, "upper_mark_eV": -4.7}}, "states_at_the_fermi_level_per_eV_per_atom": 0.32, "mean_states_per_eV_per_atom_in_ranges_from_the_fermi_level": {"−1.5 to 0 eV": 0.34, "−0.3 to 0 eV": 0.35, "0 to 0.3 eV": 0.31, "0 to 1.5 eV": 0.29}, "shares_at_the_fermi_level_percent": {"Pd 4d": 3, "Au 5d": 2, "the rest": 95}, "states_at_the_fermi_level_per_eV_per_atom_of_its_element": {"Pd 4d": 0.1, "Au 5d": 0.032}}, "ground_state": {"method": "r²SCAN", "program": "our DFT code", "energy_above_hull_meV_per_atom": 32, "magnetic_order": "none"}, "notes_on_the_results": {"notes": ["Within 1.5 eV of the Fermi level the density of states, per eV and atom and averaged over about 0.1 eV, is highest (0.37) at −0.30 eV. Within 1.5 eV of the Fermi level it is lowest (0.27) at +0.65 eV.", "The rest of the states lies in shells that aren't named, such as most elements' outer s, or in no orbital, as between the atoms. At the Fermi level it is so large that the named shells are a poor description. Most metals' empty p shells aren't projected on, so their neighbours' counts and shares take in part of that weight."]}, "run_times": {"this_property": ["Our DFT code, r²SCAN single point with density of states (11 atoms, 384 k-points, 2,475-point k-mesh for the density of states): 52 s on 16 vCPUs (AMD EPYC)."]}}